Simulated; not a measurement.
{"formula": "NiCoVS4", "space_group": "Imma", "property": "magnetic ground state among collinear orders", "method": {"name": "r²SCAN", "program": "dft", "known_error": "On metals of V to Ni other than oxides and halides in our tests, it told rightly whether a magnet has a net moment or is an antiferromagnet in 82 of 96, made strong magnets' net moments 14% too large on average, and gave moments to 13 of 22 that have no magnetic order. Its competing phases and elements may have used any of our builds. Put on one zero, their energies agreed within 0.13 meV per atom in nine of ten, but about one magnetic run in fifty ended in another state."}, "notes": ["The moments are spins alone, and a site's is that within a sphere whose radius is about 0.4 of its atom's shortest bond.", "A label such as S1 counts that element's sites, in the structure's order.", "Moments that are too large can reverse the polarisation's sign, as they do in iron.", "In our tests r²SCAN made most magnetic metals' net moments too large, a few by over half. A weak moment can be several times too large, and even a large one may not be real.", "Without a U, r²SCAN can turn an insulating sulfide or selenide with moments into a metal, as r²SCAN did GaV₄S₈ in our tests, though most such metals had no gap in HSE06 either."], "caution": "Some of these results are doubtful; see the notes after them.", "values": {"magnetic_order": "ferrimagnetic", "kind_of_order_is_decided_in_this_method": true, "net_moment_μB_per_formula_unit": 1.51, "magnetisation_T": 0.16, "site_moments_μB": {"Ni": -0.34, "Co": 0.56, "V": 1.34, "S1": -0.06, "S2": -0.05}, "spin_polarisation_at_fermi_level_percent": -4, "list_of_orders": [{"order": "parallel spins on Co and V with Ni opposed", "energy_meV_per_magnetic_atom": 0}, {"order": "spins opposed in all of the V–V pairs at 3.30 Å, half of the Ni–V pairs at 3.99 Å, all of the V–V pairs at 5.88 Å and none of the Ni–Ni pairs at 6.60 Å (no moment on Co)", "energy_meV_per_magnetic_atom": 25}, {"order": "spins opposed in all of the V–V pairs at 3.30 Å and all at 5.88 Å (no moment on Ni and no moment on Co)", "energy_meV_per_magnetic_atom": 26}]}, "structure": {"cell": {"a": 6.6, "b": 6.871, "c": 9.534}, "sites": [["Ni", "4e", 0, 0.25, 0.6264], ["Co", "4a", 0, 0, 0], ["V", "4c", 0.25, 0.25, 0.25], ["S", "8h", 0, 0.0049, 0.2407], ["S", "8i", 0.2312, 0.25, 0.0011]], "relaxed_in": "r²SCAN", "starting_structure": "a calculated one from the Alexandria database"}, "ground_state": {"method": "r²SCAN", "program": "dft", "energy_above_hull_meV_per_atom": 65}, "notes_on_the_results": {"notes": ["By their coarse meshes of k-points, the list's energies can be several meV off.", "The polarisation is averaged over about 0.1 eV, and is negative since it favours the minority spin.", "This is the lowest state found from 37 collinear starts. The list's distances and energies, per Co or V atom, are from rougher runs with fewer k-points, on the structure relaxed from parallel spins. With the two compared states relaxed and with the full k-points, the best other state whose large spins aren't parallel (spins opposed in none of the V–V pairs at 3.30 Å, all of Ni–V at 3.99 Å, all of V–V at 5.88 Å and none of Ni–Ni at 6.60 Å) lies 9.3 meV per Co or V atom higher. The list leaves out further states, from +26 up.", "The best other state, which lay at +27 meV per Co or V atom in the rougher runs, has relaxed into a structure that differs from the ground state's by a strain of up to 2.7% and shifts of up to 0.07 Å. A start with parallel spins that is relaxed from there falls into another state of its spins, and reaches no clearly lower form."]}}